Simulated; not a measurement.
{"formula": "Ti(SeO3)2", "space_group": "P2_1/c", "property": "Seebeck coefficient against doping and temperature", "of": {"carriers": "electrons"}, "method": {"name": "Boltzmann equation at a constant relaxation time, on HSE06's bands with spin–orbit coupling, as our own script fitted them to its levels and r²SCAN's", "program": "The DFT code and BoltzTraP2 26.3.1", "known_error": "In our only tests with gaps over 1 eV in r²SCAN, on three oxides and TiCoSb, whose gaps reach 2.2 eV, it fell short of all 14 measured coefficients, typically by a third. Our checks add no k-points between the lines that a note describes, so a value can occasionally be off by several times what they show, above all where many bands cross near an edge, as in a supercell."}, "notes": ["Each mass is that of one parabolic band with as many electrons and the same conductivity or Seebeck coefficient.", "The values without an axis are for grains of all orientations side by side. In so low a symmetry the axes are the conductivity's principal ones, which are found anew at each doping and temperature.", "While one sign of carrier conducts, the coefficient depends on how the relaxation time changes with energy, and not on its length. The second set of values has scattering in proportion to the density of states, which in doped crystals missed measurements by more, nearly always falling short, and sometimes had the wrong sign.", "Doping only moves the Fermi level in the static crystal's bands, which is crude at 10²¹ per cm³. Phonon drag and polarons are left out, and whether the crystal can be so doped or so heated isn't calculated.", "The remaining notes are on the crystal's structure and ground state.", "The gap in r²SCAN is typically 20 to 30% too narrow, by our tests."], "caution": "Some of these results are doubtful; see the notes after them.", "values": {"net_doping_per_cm3": [1e+18, 1e+19, 1e+20, 1e+21], "seebeck_coefficient_microvolt_per_K": {"300 K": [-646, -449, -262, -115], "600 K": [-751, -553, -356, -169], "900 K": [-789, -591, -393, -197]}, "seebeck_coefficient_with_scattering_by_density_of_states_microvolt_per_K": {"300 K": [-548, -351, -164, -54], "600 K": [-670, -472, -277, -111], "900 K": [-731, -532, -336, -149]}, "seebeck_coefficient_by_axis_microvolt_per_K": {"best conducting": {"300 K": [-658, -461, -274, -124], "600 K": [-760, -562, -365, -174], "900 K": [-793, -595, -396, -198]}, "second": {"300 K": [-641, -444, -257, -110], "600 K": [-746, -548, -351, -164], "900 K": [-786, -588, -390, -194]}, "third": {"300 K": [-624, -427, -240, -97], "600 K": [-735, -537, -341, -159], "900 K": [-785, -586, -389, -197]}}, "conductivity_over_relaxation_time_1e18_per_ohm_m_s": {"300 K": [0.016, 0.16, 1.6, 12], "600 K": [0.012, 0.12, 1.2, 10], "900 K": [0.009, 0.09, 0.89, 8.1]}, "conductivity_over_relaxation_time_by_axis_1e18_per_ohm_m_s": {"best conducting": {"300 K": [0.021, 0.21, 2.1, 18], "600 K": [0.017, 0.17, 1.7, 15], "900 K": [0.013, 0.13, 1.3, 12]}, "second": {"300 K": [0.02, 0.2, 1.9, 14], "600 K": [0.013, 0.13, 1.3, 11], "900 K": [0.01, 0.1, 1.0, 9.1]}, "third": {"300 K": [0.008, 0.08, 0.74, 4.9], "600 K": [0.0049, 0.049, 0.47, 3.9], "900 K": [0.0036, 0.036, 0.35, 3.1]}}, "fermi_level_above_the_conduction_band_bottom_eV": {"300 K": [-0.12, -0.06, 0.0, 0.09], "600 K": [-0.32, -0.2, -0.08, 0.06], "900 K": [-0.54, -0.36, -0.18, 0.01]}, "conductivity_mass_in_electron_masses": {"300 K": [1.7, 1.7, 1.8, 2.3], "600 K": [2.4, 2.4, 2.4, 2.8], "900 K": [3.1, 3.1, 3.2, 3.5]}, "seebeck_mass_in_electron_masses": {"300 K": [3.3, 3.3, 3.5, 4.3], "600 K": [3.7, 3.7, 3.7, 3.6], "900 K": [3.3, 3.3, 3.3, 3.1]}, "highest_power_factor_over_relaxation_time_1e10_W_per_m_K2_s": {"300 K": 17, "600 K": 29, "900 K": 31}, "doping_at_that_power_factor_per_cm3": {"300 K": 7e+20, "600 K": 9e+20, "900 K": 1e+21}, "seebeck_coefficient_at_that_power_factor_microvolt_per_K": {"300 K": -133, "600 K": -178, "900 K": -197}, "gap_of_these_bands_eV": 4.02}, "structure": {"cell": {"a": 4.772, "b": 8.333, "c": 6.846, "beta": 110.92}, "sites": [["Ti", "2a", 0, 0, 0], ["Se", "4e", 0.3655, 0.1419, 0.6786], ["O", "4e", 0.1003, 0.053, 0.7526], ["O", "4e", 0.26, 0.1615, 0.1715], ["O", "4e", 0.3342, 0.6538, 0.5931]], "relaxed_in": "r²SCAN", "starting_structure": "a measured one from the Crystallography Open Database"}, "ground_state": {"method": "r²SCAN", "program": "dft", "energy_above_hull_meV_per_atom": 0, "magnetic_order": "none"}, "notes_on_the_results": {"notes": ["The bands are r²SCAN's, corrected by a fit to HSE06's own levels at 51 k-points. Near the edges the fit misses a point that is left out of it by about 7 meV, on average.", "The bands have a gap of 4.02 eV, against a gap of 2.91 eV in r²SCAN with spin–orbit coupling.", "Within 0.3 eV of their bottom, the conduction bands have minima at the zone-boundary point k = (0.5, 0.5, −0.5) (one valley), at Γ (one valley), at the zone-boundary point k = (0.5, 0.5, −0.5) (one valley, 0.04 eV higher) and at the zone-boundary point k = (0, 0.5, 0.5) (one valley, 0.29 eV higher). Here k is in the reciprocal axes of the conventional cell. Valleys with a barrier of under 15 meV between them count as one. Where two bands cross, the interpolation can make the crossing look like a valley.", "The sums count the calculated bands' states within 1.2 eV of the band edges, with BoltzTraP2's limit on the Fermi function's argument (fd._FD_XMAX) set to 60. For the second set, our script finds the mean squared velocity at each energy in bins of 0.005 meV, on up to eight randomly shifted k-meshes.", "BoltzTraP2 interpolated the bands from 682 k-points that symmetry leaves distinct, and misses further points near the edges by about 2 meV. The crystal's lattice planes lie up to 8.3 Å apart, so each k-point near a band edge was put on a line of 16 across the zone, at right angles to those planes. As a check, the sums were repeated with lines of half as many, and with a Fourier series that is smoother from one line to the next, each time with other random shifts. That changes the given tables of Seebeck coefficients and conductivities by 1% or less, with a coefficient's size taken as at least 86 μV/K and at most 500.", "The highest power factor is sought among the dopings of 10¹⁷ to 10²¹ per cm³ that give the coefficient the carriers' own sign, and leave the Fermi level within 0.5 eV of the gap. At 900 K it is still rising at one of those limits."]}, "run_times": {"this_property": ["r²SCAN+SOC single point with band energies, 13 runs (18 atoms, 40 k-points): from 12 s (bands at 9 k-points) to 2.2 min (bands at 82 k-points) on 16 vCPUs, summing to 12 min.", "Gaussian-process model of a hybrid's correction to the bands, 4 runs: 2 to 3 s each on 4 vCPUs, summing to 10 s.", "HSE06+SOC single point with band energies, 4 runs (18 atoms, 20 k-points, light settings): from 73 s (bands at 9 k-points) to 92 s (bands at 12 k-points) on 32 vCPUs (AMD EPYC), summing to 5.6 min.", "BoltzTraP2, band interpolation and Boltzmann transport, 3 runs (18 atoms, 16 bands): from 28 s to 41 s (both of those: 682 irreducible k-points) on 4 vCPUs (AMD EPYC), summing to 1.7 min.", "BoltzTraP2, band interpolation and search for valleys (18 atoms, 16 bands, 276 irreducible k-points): 4 s on 4 vCPUs (AMD EPYC).", "Together these used 6.3 vCPU-hours."]}}